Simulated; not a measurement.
{"material": "amorphous SiO₂/largely crystalline HfO₂ with an oxide layer of 75% Sc and 25% Ta", "family": "dipole layers between amorphous silica and largely crystalline hafnia", "design": {"dopant": "Ta", "codopant": "Sc", "share": 75}, "added_cations_1e14_per_cm2": {"Sc": 5.44, "Ta": 1.81}, "method": "Learned potentials made this structure. NEP89 quenched the two films, and PET-MAD relaxed them, and then, with every mass set to 25 u, melted the middle of the stack at 5000 K, held it at 3200 K for 4.5 ps, cooled it to 1400 K in 9 ps and then to 100 K, and relaxed it. r²SCAN at 500 eV (PAW, Γ point, dipole correction) then relaxed it for up to 12 steps, towards 0.12 eV/Å. Atoms tagged 0 stayed where the potentials put them, and those tagged 2 moved as one body. The undoped stacks' and crystalline oxides' values were calculated beforehand in the DFT code, with the same PAW files. A threshold shift is the vacuum step of a blank, which is the same stack with a layer of HfO₂, less this stack's.", "check_against_measurements": "This method missed its check: for six elements, differences between mean shifts were 0.32 V off, where 0.25 was allowed and predicting no change gives 0.44. That supports a large change's direction, and not its size. The other quantities are unchecked. Measured with Sc alone, in other stacks: −0.05 V for a whole film of its oxide, with fixed charge taken out (Adachi et al., ECS Transactions 11(4), 157, 2007).", "limits": "There is no silicon channel, gate metal or fixed charge, and the layer was put at the interface by hand. The potentials have no explicit long-range electrostatics. PET-MAD's energies favour large dipoles more than r²SCAN's do, so it probably exaggerates differences between layers. The slab's free faces can set its gap. The melt's height is fixed by an assumed volume for each oxide, which the added thickness mostly repeats.", "note": "This is one small glass. Its step scatters from glass to glass by 0.6 to 1.2 V, depending on the layer, so only the mean of many is a prediction. A state's shares are as the DFT code divides it among the atoms, and another division would give other shares.", "zero_of_the_shifts": "The blank only adds HfO₂ to HfO₂, which should shift nothing, yet its vacuum step lies 0.26 ± 0.05 V from that of the stack with no layer, for an unknown cause. So the zero of these shifts is unsure by about that much, and those from the blank were mostly more negative than the measured ones. This layer's mean shift is negative from the blank and positive from the stack with no layer, so the calculation doesn't show which way it moves a threshold.", "threshold_shift_of_all_cells_V": {"mean": -0.131, "standard_error": 0.081, "cells": 126, "mean_from_the_stack_with_no_layer": 0.129}, "r2SCAN": {"vacuum_step_hafnia_less_silica_eV": -0.977, "slab_gap_eV": 4.472, "highest_filled_state_shares": {"Si": 0.03, "O": 0.95, "Hf": 0.02, "Sc": 0.01, "Ta": 0.0}, "lowest_empty_state_shares": {"Si": 0.01, "O": 0.37, "Hf": 0.19, "Sc": 0.32, "Ta": 0.1}, "threshold_shift_V": -0.396, "largest_force_left_eV_per_angstrom": 0.076, "dopants": {"Sc": {"effective_coordination_number": 4.65, "oxygen_bond_angstrom": 2.061, "share_of_its_oxygens_on_Si": 0.29, "share_of_its_oxygens_on_Hf": 0.57}, "Ta": {"effective_coordination_number": 4.64, "oxygen_bond_angstrom": 1.905, "share_of_its_oxygens_on_Si": 0.4, "share_of_its_oxygens_on_Hf": 0.4}}, "Si_O_Si_bridges": 42, "oxygens_on_one_Si": 12, "O_O_bonds": 0}, "structure_from_the_learned_potentials": {"cell_angstrom": [10.5, 10.5, 29.0], "elements": "Si Si Si O Si O Si O O O O Si Si Si Si O O Si O Si Si O O Si O Si O O Si O O Si O Si O Si Si O Si Si Si O O O O O O O O Si O O O O Si O O O O O O O O O O O O O O O O O O Hf Hf O O O O O O O O O Hf O O O O O O O O Hf O O O Hf O Hf O O Hf O Hf Hf Hf O O O Hf O O Hf Hf O O Hf O O Hf Hf O O O Hf Hf O O Hf Hf O Hf O O O O Hf Hf O O Hf O O O O O Sc Ta O O O O O O Sc O Ta O Sc O Sc Sc O O Sc", "tags": "1011110001110111010111011010011010000100011100000101010010010000010101112111121121112221222121112212112211222222221122221121211112112121121212211111111111111111111111", "positions_angstrom": [[2.831, 6.715, 11.723], [4.583, 10.281, 6.299], [5.504, 5.764, 11.243], [2.346, 2.514, 12.277], [1.367, 5.18, 14.016], [8.68, 3.757, 10.167], [7.96, 3.932, 8.684], [3.571, 0.845, 5.541], [2.392, 4.998, 7.803], [3.273, 0.62, 13.883], [5.776, 6.655, 9.902], [7.998, 6.94, 11.801], [2.43, 1.911, 6.058], [7.464, 1.923, 12.471], [5.316, 2.661, 10.653], [2.789, 0.991, 10.032], [4.439, 0.126, 7.902], [3.66, 2.002, 13.097], [9.932, 1.533, 7.557], [9.516, 2.476, 10.676], [1.72, 1.571, 11.123], [4.374, 6.396, 12.17], [4.771, 2.489, 9.079], [6.85, 9.365, 13.358], [5.167, 4.238, 10.894], [3.667, 1.329, 8.703], [2.919, 6.462, 10.08], [2.744, 3.464, 5.629], [8.448, 7.494, 6.855], [9.222, 6.837, 12.809], [7.282, 8.412, 12.059], [3.612, 7.319, 6.586], [1.895, 5.647, 12.55], [7.721, 10.218, 6.117], [0.664, 5.128, 5.937], [2.115, 6.365, 8.634], [6.062, 6.389, 8.324], [1.048, 0.321, 11.911], [2.249, 4.91, 6.178], [8.604, 1.15, 8.411], [9.87, 1.815, 5.953], [4.656, 1.742, 11.82], [2.498, 8.193, 12.229], [8.568, 6.674, 10.309], [9.361, 3.34, 5.616], [0.924, 1.578, 5.488], [7.606, 2.42, 8.226], [9.434, 7.773, 8.133], [8.337, 8.736, 5.815], [9.883, 7.382, 9.608], [4.711, 6.505, 7.464], [6.847, 2.199, 10.969], [7.852, 10.403, 7.73], [10.167, 8.678, 10.505], [9.651, 4.77, 6.359], [9.295, 4.494, 7.932], [0.612, 6.385, 9.281], [6.132, 10.405, 5.772], [3.072, 6.178, 5.529], [9.137, 2.068, 12.219], [4.128, 8.732, 5.999], [7.008, 7.414, 7.549], [8.808, 6.131, 6.025], [6.715, 4.896, 8.314], [2.352, 7.602, 7.595], [2.428, 4.702, 15.113], [8.712, 0.802, 5.374], [5.432, 9.436, 14.048], [2.51, 1.845, 7.685], [9.066, 1.021, 9.958], [6.878, 5.798, 12.159], [0.597, 2.543, 10.442], [8.766, 1.761, 23.553], [1.408, 8.474, 17.213], [8.699, 10.41, 19.476], [4.317, 10.245, 17.89], [0.627, 6.464, 14.77], [8.735, 3.511, 21.598], [2.161, 3.536, 17.71], [9.384, 0.582, 17.676], [1.081, 8.747, 23.626], [4.656, 8.76, 20.001], [4.537, 1.705, 16.273], [2.057, 1.761, 19.601], [4.89, 5.249, 22.083], [8.769, 8.753, 23.562], [8.733, 10.5, 21.606], [5.616, 4.754, 16.013], [6.01, 3.502, 21.786], [3.52, 1.753, 23.565], [8.738, 7.011, 21.597], [4.597, 1.703, 19.844], [0.765, 7.005, 21.797], [3.327, 3.443, 19.495], [1.516, 10.451, 17.898], [7.934, 8.567, 18.419], [3.521, 8.744, 23.553], [7.479, 7.002, 23.179], [7.154, 2.918, 18.455], [10.146, 5.257, 22.084], [7.7, 5.516, 19.018], [10.411, 6.963, 17.955], [7.474, 3.506, 23.179], [3.486, 6.982, 21.605], [3.572, 6.953, 19.376], [3.051, 10.384, 19.446], [10.146, 8.752, 22.096], [3.48, 0.006, 21.608], [3.481, 3.493, 21.599], [3.519, 5.24, 23.559], [10.146, 1.754, 22.091], [1.079, 1.755, 23.621], [1.076, 5.255, 23.617], [7.477, 0.004, 23.187], [8.465, 10.152, 16.129], [2.416, 6.646, 17.585], [0.758, 3.504, 21.8], [2.23, 0.0, 23.196], [6.33, 8.75, 23.61], [0.759, 0.002, 21.813], [8.681, 3.684, 19.44], [3.898, 3.636, 15.96], [6.325, 5.253, 23.608], [8.604, 3.708, 15.78], [8.766, 5.261, 23.55], [0.994, 5.243, 18.266], [5.678, 1.568, 18.06], [6.531, 10.373, 16.649], [9.74, 1.751, 19.887], [2.229, 6.996, 23.19], [9.006, 7.095, 19.362], [8.955, 1.003, 14.789], [4.889, 1.754, 22.089], [9.891, 8.835, 20.029], [6.327, 1.759, 23.612], [6.784, 0.241, 19.244], [5.187, 7.057, 18.085], [4.897, 8.748, 22.086], [0.657, 1.821, 18.077], [6.005, 0.003, 21.802], [2.537, 9.083, 15.6], [2.23, 3.5, 23.188], [6.011, 6.999, 21.788], [4.761, 5.182, 19.922], [4.67, 3.511, 17.986], [0.225, 4.01, 13.8], [10.06, 5.31, 19.968], [7.146, 4.676, 14.76], [9.808, 2.706, 14.88], [4.266, 3.104, 14.058], [8.216, 6.34, 15.217], [10.027, 8.734, 16.13], [10.455, 9.055, 13.509], [10.114, 3.651, 18.077], [0.608, 2.159, 16.023], [5.935, 5.151, 18.151], [2.223, 8.532, 19.225], [9.54, 7.488, 14.609], [7.365, 0.309, 12.724], [1.945, 9.486, 13.534], [2.246, 5.236, 19.767], [5.928, 8.976, 18.369], [9.767, 9.932, 11.883], [7.164, 3.025, 13.565], [7.951, 8.922, 14.501], [4.338, 10.304, 15.557]]}, "structure_after_r2SCAN": {"cell_angstrom": [10.5, 10.5, 29.0], "elements": "Si Si Si O Si O Si O O O O Si Si Si Si O O Si O Si Si O O Si O Si O O Si O O Si O Si O Si Si O Si Si Si O O O O O O O O Si O O O O Si O O O O O O O O O O O O O O O O O O Hf Hf O O O O O O O O O Hf O O O O O O O O Hf O O O Hf O Hf O O Hf O Hf Hf Hf O O O Hf O O Hf Hf O O Hf O O Hf Hf O O O Hf Hf O O Hf Hf O Hf O O O O Hf Hf O O Hf O O O O O Sc Ta O O O O O O Sc O Ta O Sc O Sc Sc O O Sc", "tags": "1011110001110111010111011010011010000100011100000101010010010000010101112111121121112221222121112212112211222222221122221121211112112121121212211111111111111111111111", "positions_angstrom": [[2.911, 6.818, 11.616], [4.583, 10.281, 6.299], [5.526, 5.744, 11.237], [2.417, 2.597, 12.115], [1.409, 5.244, 13.816], [8.688, 3.789, 10.156], [7.96, 3.932, 8.684], [3.571, 0.845, 5.541], [2.392, 4.998, 7.803], [3.287, 0.723, 13.766], [5.814, 6.646, 9.908], [8.02, 6.906, 11.738], [2.43, 1.911, 6.058], [7.504, 1.903, 12.371], [5.358, 2.651, 10.613], [2.78, 0.942, 10.0], [4.439, 0.126, 7.902], [3.706, 2.064, 12.954], [9.932, 1.533, 7.557], [9.563, 2.526, 10.627], [1.728, 1.612, 11.044], [4.408, 6.411, 12.146], [4.771, 2.489, 9.079], [6.9, 9.365, 13.19], [5.192, 4.222, 10.885], [3.667, 1.329, 8.703], [3.005, 6.492, 10.001], [2.744, 3.464, 5.629], [8.448, 7.494, 6.855], [9.235, 6.8, 12.748], [7.257, 8.346, 11.938], [3.612, 7.319, 6.586], [1.893, 5.812, 12.384], [7.721, 10.218, 6.117], [0.664, 5.128, 5.937], [2.115, 6.365, 8.634], [6.062, 6.389, 8.324], [1.018, 0.423, 11.881], [2.249, 4.91, 6.178], [8.604, 1.15, 8.411], [9.87, 1.815, 5.953], [4.711, 1.677, 11.728], [2.638, 8.329, 12.026], [8.587, 6.608, 10.259], [9.361, 3.34, 5.616], [0.924, 1.578, 5.488], [7.606, 2.42, 8.226], [9.434, 7.773, 8.133], [8.337, 8.736, 5.815], [9.886, 7.377, 9.603], [4.711, 6.505, 7.464], [6.893, 2.194, 10.877], [7.852, 10.403, 7.73], [10.119, 8.686, 10.486], [9.651, 4.77, 6.359], [9.295, 4.494, 7.932], [0.632, 6.394, 9.305], [6.132, 10.405, 5.772], [3.072, 6.178, 5.529], [9.184, 2.171, 12.185], [4.128, 8.732, 5.999], [7.008, 7.414, 7.549], [8.808, 6.131, 6.025], [6.715, 4.896, 8.314], [2.352, 7.602, 7.595], [2.506, 4.774, 14.87], [8.712, 0.802, 5.374], [5.479, 9.523, 13.841], [2.51, 1.845, 7.685], [9.096, 1.054, 9.953], [6.912, 5.751, 12.156], [0.628, 2.592, 10.339], [8.95, 1.901, 23.205], [1.541, 8.583, 16.963], [8.865, 10.555, 19.156], [4.454, 10.346, 17.568], [0.661, 6.458, 14.668], [8.92, 3.652, 21.25], [2.349, 3.648, 17.37], [9.537, 0.736, 17.359], [1.266, 8.887, 23.278], [4.839, 8.893, 19.661], [4.654, 1.836, 16.018], [2.225, 1.904, 19.261], [5.074, 5.39, 21.734], [8.954, 8.894, 23.214], [8.917, 10.641, 21.258], [5.742, 4.883, 15.701], [6.194, 3.643, 21.438], [3.704, 1.894, 23.217], [8.923, 7.152, 21.249], [4.77, 1.824, 19.509], [0.95, 7.146, 21.449], [3.501, 3.568, 19.167], [1.666, 10.574, 17.596], [8.118, 8.724, 18.041], [3.706, 8.885, 23.205], [7.664, 7.143, 22.831], [7.344, 3.044, 18.121], [10.33, 5.398, 21.736], [7.877, 5.65, 18.696], [10.579, 7.066, 17.629], [7.659, 3.647, 22.831], [3.671, 7.123, 21.257], [3.75, 7.084, 19.045], [3.207, 10.522, 19.129], [10.33, 8.893, 21.748], [3.665, 0.146, 21.26], [3.666, 3.634, 21.251], [3.704, 5.381, 23.211], [10.331, 1.895, 21.743], [1.263, 1.896, 23.273], [1.261, 5.396, 23.269], [7.662, 0.145, 22.839], [8.582, 10.226, 15.903], [2.601, 6.78, 17.281], [0.942, 3.645, 21.452], [2.415, 0.141, 22.848], [6.515, 8.891, 23.262], [0.944, 0.143, 21.465], [8.867, 3.824, 19.094], [4.016, 3.764, 15.71], [6.509, 5.394, 23.26], [8.749, 3.748, 15.431], [8.951, 5.402, 23.201], [1.179, 5.359, 17.92], [5.867, 1.706, 17.741], [6.644, 10.537, 16.353], [9.92, 1.894, 19.549], [2.414, 7.137, 22.841], [9.174, 7.226, 19.019], [9.102, 0.983, 14.506], [5.074, 1.895, 21.74], [10.06, 8.971, 19.672], [6.512, 1.9, 23.264], [6.954, 0.364, 18.923], [5.36, 7.193, 17.751], [5.082, 8.889, 21.738], [0.817, 1.94, 17.728], [6.189, 0.144, 21.454], [2.635, 9.151, 15.356], [2.414, 3.641, 22.839], [6.196, 7.14, 21.44], [4.946, 5.336, 19.586], [4.864, 3.654, 17.691], [0.307, 4.08, 13.484], [10.244, 5.448, 19.618], [7.255, 4.761, 14.474], [9.914, 2.724, 14.518], [4.337, 3.215, 13.824], [8.268, 6.409, 15.182], [10.145, 8.843, 15.917], [10.552, 9.006, 13.356], [10.289, 3.784, 17.726], [0.744, 2.248, 15.669], [6.118, 5.302, 17.812], [2.387, 8.66, 18.94], [9.605, 7.508, 14.517], [7.503, 0.263, 12.502], [2.012, 9.554, 13.374], [2.421, 5.352, 19.427], [6.091, 9.103, 18.029], [9.756, 9.965, 11.861], [7.112, 2.95, 13.473], [8.015, 8.942, 14.319], [4.424, 10.417, 15.356]]}, "run_times": ["melt and quench of 2 cells with the learned potential PET-MAD, 64 runs (166 atoms): 2,144 to 5,477 s each on 4 vCPUs (AMD EPYC, Intel Xeon).", "r²SCAN relaxation, 127 runs (166 atoms): 121 to 1,001 s each on 16 vCPUs (AMD EPYC, Intel Xeon).", "HSE06 single point, 4 runs (166 atoms): 422 to 528 s each on 16 vCPUs (AMD EPYC)."]}